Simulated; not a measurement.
{"formula": "InAl3P4", "space_group": "P-43m", "property": "a dopant's or impurity's charge states, levels and formation energy", "of": {"defect": "K on In's site"}, "series": ["Guests on In's site in InAl3P4 (P-43m)", "K on In's site in different crystals"], "results": {"r²SCAN": {"method": {"name": "r²SCAN supercell at one k-point, searched from several starting structures in PBEsol, corrected for its size, and set against HSE06's band edges, with the energies of the states that are stable or nearly so from a larger supercell of 96 atoms", "program": "VASP 6.6.1 for the supercells and the alignment of the band edges, and our DFT code for the host's permittivities, gap in HSE06 and competing phases, with our own scripts for the search, the relaxations and the size correction", "known_error": "As it's run here, against 16 measured levels of s and p elements on a site (12 in Si or Ge), this method was 0.09 eV off on average, or 7% of the gap (34% at worst), where guessing mid-gap is 31% off. That passed our mark. It gave no value for 2 more. The tests of the method as it's run here weren't blind: the calculation, and our rules for which values count, were refined after results on those cases had been seen, though nothing was fitted to them. Localised holes have come out as much as 0.8 eV too deep, which for Zn in Ga₂O₃ was 108% of the measured depth. Formation energies were checked only for 8 interstitial 3d metals in Si, and were 0.43 eV (16%) from measured ones on average, and mostly too low.", "formation_energies": "They are VASP's, all shifted by under 0.01 eV, which is our DFT code's difference from it on single points at a charge of −2, each with its own elements. That is because VASP's PAW files here are lighter."}, "values": {"host_band_gap_in_HSE06_eV": 2.4, "stable_charges": [3, 1, 0, -1, -2], "further_charges_may_be_stable": true, "transition_levels": [{"charges": "+3/+1", "above_valence_band_eV": 0.09, "below_conduction_band_eV": 2.31}, {"charges": "+1/0", "above_valence_band_eV": 0.67, "below_conduction_band_eV": 1.74}, {"charges": "0/-1", "above_valence_band_eV": null, "below_conduction_band_eV": null}, {"charges": "-1/-2", "rests_on": "the carrier's orbital in the distorted cell without it, which avoids self-interaction", "above_valence_band_eV": 1.52, "below_conduction_band_eV": 0.88, "kind": "hole localised at the defect"}], "formation_energy_with_fermi_level_at_valence_band_top_eV": {"+3": 3.45, "+2": 3.6, "+1": 3.62, "0": 4.29, "-1": 5.33, "-2": 6.85}, "formation_energy_with_fermi_level_in_mid_gap_eV": 4.13, "growth_for_these_energies": {"favours_the_defect": "most", "chemical_potentials_from_elements_at_0_K_eV": {"K": -0.84, "In": -0.37}, "in_equilibrium_with": ["the phases into which the crystal would decompose, in its place", "solid InP from the Materials Project", "solid K₂P₃ from the Materials Project", "solid K₃Al₂P₃ (structure by analogy)", "solid AlP from the Materials Project"]}, "unpaired_electrons": {"+3": 1, "+1": null, "0": 2, "-1": 1, "-2": 0}, "capture_of_a_carrier": {"charge_before": -1, "captures": "electron", "zero_phonon_line_eV": 0.88, "relaxation_energy_eV": 0.21, "mean_phonon_energy_meV": 37, "huang_rhys_factor": null, "classical_barrier_to_nonradiative_capture_eV": 0.52, "emission_peak_if_radiative_eV": 0.67, "emission_width_at_300_K_eV": 0.27}}, "bader_charges": {"method": "Bader's partition of r²SCAN's density in our DFT code, on VASP's structures and spins, in units of e. They are usually much smaller than formal charges.", "by_the_cell's_charge": {"+3": {"guest": 0.79, "atom_that_it_replaces": 0.95, "nearest_neighbours": [{"element": "Al", "count": 4, "mean_charge": 2.18, "in_the_perfect_crystal": 2.2}, {"element": "P", "count": 5, "mean_charge": -1.67, "in_the_perfect_crystal": -1.89}]}, "+1": {"guest": 0.75, "atom_that_it_replaces": 0.95, "nearest_neighbours": [{"element": "P", "count": 4, "mean_charge": -1.75, "in_the_perfect_crystal": -1.89}]}, "0": {"guest": 0.73, "atom_that_it_replaces": 0.95, "nearest_neighbours": [{"element": "P", "count": 4, "mean_charge": -1.88, "in_the_perfect_crystal": -1.89}]}, "−2": {"guest": 0.71, "atom_that_it_replaces": 0.95, "nearest_neighbours": [{"element": "P", "count": 4, "mean_charge": -2.15, "in_the_perfect_crystal": -1.89}]}}}, "second_code": {"method": "Our DFT code repeated the stable states in r²SCAN as single points on VASP's structures and spins, with its own PAW files and its own energies of the elements. It then searched each for a lower electronic state, with the spin free and the atoms held. The structures, the band edges, any change in a larger supercell and any hydrogen-like estimate are taken from the first calculation, so those aren't checked. For a localised carrier only the closed shell at its structure was repeated, since its energy is taken from that.", "levels_above_valence_band": {"(+3/+1)": {"VASP_eV": 0.09, "dft_eV": 0.12, "difference_as_percent_of_the_gap": 1.3}, "(+1/0)": {"VASP_eV": 0.67, "dft_eV": 0.65, "difference_as_percent_of_the_gap": -0.5}, "(−1/−2)": {"VASP_eV": 1.52, "dft_eV": 1.52, "difference_as_percent_of_the_gap": -0.1}}, "formation_energy_from_the_elements_in_mid_gap": {"VASP_eV": 3.65, "dft_eV": 3.65, "difference_as_percent": 0.1}, "search_by_charge": {"+3": "It found no state more than 0.05 eV lower.", "+1": "It found no state more than 0.05 eV lower.", "0": "It found no state more than 0.05 eV lower.", "−2": "It found no state more than 0.05 eV lower."}}}, "HSE06": {"method": {"name": "HSE06 supercell at one k-point, with the atoms relaxed from where r²SCAN left them after a search in PBEsol, and corrected for its size, with r²SCAN's changes of energy in a larger supercell of 96 atoms", "program": "Our DFT code, after the semilocal runs in VASP 6.6.1, with our own scripts for the search, the relaxations and the size correction", "known_error": "As it's run here, against 18 measured levels of s and p elements on a site (13 in Si or Ge), this method was 0.08 eV off on average, or 9% of the gap (36% at worst), and mostly too high, where guessing mid-gap is 32% off. That passed our mark. The tests of the method as it's run here weren't blind: the calculation, and our rules for which values count, were refined after results on those cases had been seen, though nothing was fitted to them. It usually binds a localised hole less deeply than the study in r²SCAN does."}, "values": {"host_band_gap_eV": 2.4, "stable_charges": [3, 1, 0, -1, -2], "further_charges_may_be_stable": true, "transition_levels": [{"charges": "+3/+1", "above_valence_band_eV": 0.21, "below_conduction_band_eV": 2.19}, {"charges": "+1/0", "above_valence_band_eV": 0.57, "below_conduction_band_eV": 1.83}, {"charges": "0/-1", "above_valence_band_eV": 0.99, "below_conduction_band_eV": 1.42}, {"charges": "-1/-2", "above_valence_band_eV": 1.39, "below_conduction_band_eV": 1.01}], "capture_of_a_carrier": {"charge_before": -1, "captures": "electron", "zero_phonon_line_eV": 1.01, "relaxation_energy_eV": 0.22, "mean_phonon_energy_meV": 38, "huang_rhys_factor": null, "classical_barrier_to_nonradiative_capture_eV": 0.7, "emission_peak_if_radiative_eV": 0.79, "emission_width_at_300_K_eV": 0.27}}}, "DD-RSH-CAM": {"method": {"name": "DD-RSH-CAM supercell at one k-point, with the atoms relaxed from where r²SCAN left them after a search in PBEsol, and corrected for its size, with r²SCAN's changes of energy in a larger supercell of 96 atoms", "program": "Our DFT code, after the semilocal runs in VASP 6.6.1, with our own scripts for the search, the relaxations and the size correction", "known_error": "As it's run here, against 16 measured levels of s and p elements on a site (13 in Si or Ge), this method was 0.10 eV off on average, or 10% of the gap (42% at worst), and mostly too high, where guessing mid-gap is 31% off. That passed our mark. It gave no value for 2 more. The tests of the method as it's run here weren't blind: the calculation, and our rules for which values count, were refined after results on those cases had been seen, though nothing was fitted to them. Localised holes have come out over 1 eV too deep, which for Li in MgO is over 150% of the measured depth."}, "values": {"host_band_gap_eV": 2.55, "stable_charges": [3, 1, 0, -1, -2], "further_charges_may_be_stable": true, "transition_levels": [{"charges": "+3/+1", "above_valence_band_eV": 0.31, "below_conduction_band_eV": 2.24}, {"charges": "+1/0", "above_valence_band_eV": 0.68, "below_conduction_band_eV": 1.87}, {"charges": "0/-1", "above_valence_band_eV": 1.1, "below_conduction_band_eV": 1.44}, {"charges": "-1/-2", "above_valence_band_eV": 1.52, "below_conduction_band_eV": 1.03}], "capture_of_a_carrier": {"charge_before": 0, "captures": "electron", "zero_phonon_line_eV": 1.44, "relaxation_energy_eV": 0.24, "mean_phonon_energy_meV": 26, "huang_rhys_factor": 9.0, "classical_barrier_to_nonradiative_capture_eV": 1.52, "emission_peak_if_radiative_eV": 1.21, "emission_width_at_300_K_eV": 0.27}}}}, "agreement": "The functionals r²SCAN, HSE06 and DD-RSH-CAM agree that this defect can turn positive (a donor level) or negative (an acceptor level), and that it is stable at a charge of +3, +1, 0, −1 and −2. A level counts here however deep it is, and needn't dope the crystal. Further charges may be stable in each. Of the levels that can be compared, (+3/+1) differs most: r²SCAN, HSE06 and DD-RSH-CAM put it 4%, 9% and 12% of the way up their gaps, and differ by 8% of the gap. Levels that aren't settled in r²SCAN are left out of this comparison, and may differ more. These results aren't independent: the hybrids start from r²SCAN's structures and spins, or from each other's, and try no other charge, and r²SCAN takes HSE06's band edges.", "formation_energy_from_the_elements_in_mid_gap": {"about": "The guest comes from its element at 0 K, and any atom that it replaces returns to its own, so no compound limits their chemical potentials. The Fermi level is in the middle of HSE06's gap, and each method has its own lowest charge there. The elements have r²SCAN's structures and magnetic orders in each method, but for weak moments and moves worth under 0.05 eV, and any change that r²SCAN found in a larger supercell is added in each. Unless it's noted otherwise, the r²SCAN and rev-vdW-DF2 values are VASP's, shifted by our DFT code's difference from it on single points in r²SCAN. The HSE06 value comes from the same code and supercells as its levels, with no dispersion forces. The rev-vdW-DF2 value comes from single points in VASP on r²SCAN's structures and spins, at each charge within 0.5 eV of the lowest in r²SCAN. HSE06's and rev-vdW-DF2's formation energies haven't been checked against measurements.", "r²SCAN": {"program": "VASP, shifted towards our DFT code", "charge": -1, "energy_eV": 3.65}, "HSE06": {"program": "our DFT code", "charge": -1, "energy_eV": 3.86, "by_charge_with_fermi_level_at_valence_band_top_eV": {"+3": 3.07, "+1": 3.5, "0": 4.07, "−1": 5.06, "−2": 6.45}}, "rev-vdW-DF2": {"no_value": "In r²SCAN the state in mid-gap has a localised carrier that this functional isn't expected to hold, so it wasn't run."}, "agreement": {"on_the_sign": "they agree", "spread_eV": 0.21, "spread_as_percent_of_the_mean_size": 6}}, "explaining_quantities": {"about": "These are for the first supercell, and the charges that came out stable, except those whose energy is only an estimate. Each functional relaxes from the last one's structure, and stops once it's predicted to gain under 8 meV more (16 in r²SCAN, after its first step), so distances may be a few hundredths of an Å off its own minimum, or still the last one's. One k-point can split bonds that should be equal, by as much as 6% for a soft centre in a narrow gap, and so a splitting of that size doesn't show a real distortion. A guest's move off its site may be false too. Orbitals are Kohn–Sham ones at the supercell's one k-point, which misses the band edges, and count from that functional's own valence-band top with no correction for the cell's charge, so they aren't transition levels. The nearest atoms needn't all be bonded.", "host_band_edges_on_r²SCAN's_structure_with_the_mean_potentials_aligned": {"r²SCAN": {"valence_band_top_eV": 0.0, "conduction_band_bottom_eV": 2.06}, "HSE06": {"valence_band_top_eV": -0.28, "conduction_band_bottom_eV": 2.12}}, "host_static_permittivity_in_r²SCAN_principal_values": [10.2, 10.2, 10.2], "r²SCAN": {"moments_and_shares": "within VASP's atomic spheres", "nearest_atoms_of_the_replaced_atom_Å": {"P": [2.52, 2.52, 2.52, 2.52]}, "by_charge": {"+3": {"nearest_atoms_Å": {"P": [3.03, 3.06, 3.11, 3.13, 3.66], "Al": [3.49, 3.51, 3.55, 3.57]}, "guest_off_its_site_Å": 0.95, "largest_move_of_a_host_atom_Å": 1.0, "the_cell's_moment_μB": 1, "moment_on_the_guest_μB": 0.01, "highest_filled_orbital": {"eV": -0.2, "percent_on_the_guest": 2}, "lowest_empty_orbital": {"eV": 0.46, "percent_on_the_guest": 4}}, "+1": {"is_settled": false, "nearest_atoms_Å": {"P": [2.84, 2.86, 2.87, 3.01], "Al": [3.55]}, "guest_off_its_site_Å": 0.61, "largest_move_of_a_host_atom_Å": 0.52, "the_cell's_moment_μB": 1, "moment_on_the_guest_μB": 0.03, "highest_filled_orbital": {"eV": -0.14, "percent_on_the_guest": 6}, "lowest_empty_orbital": {"eV": 0.7, "percent_on_the_guest": 12}}, "0": {"nearest_atoms_Å": {"P": [2.8, 2.81, 2.89, 2.93]}, "guest_off_its_site_Å": 0.58, "largest_move_of_a_host_atom_Å": 0.58, "the_cell's_moment_μB": 2, "moment_on_the_guest_μB": 0.08, "highest_filled_orbital": {"eV": 0.24, "percent_on_the_guest": 7}, "lowest_empty_orbital": {"eV": 0.84, "percent_on_the_guest": 12}}, "-1": {"nearest_atoms_Å": {"P": [2.74, 2.83, 2.84, 2.85]}, "guest_off_its_site_Å": 0.45, "largest_move_of_a_host_atom_Å": 0.66, "percent_of_the_trapped_carrier_on_the_guest": 10}, "-2": {"nearest_atoms_Å": {"P": [2.8, 2.81, 2.82, 2.82]}, "guest_off_its_site_Å": 0.07, "largest_move_of_a_host_atom_Å": 0.33, "the_cell's_moment_μB": 0, "highest_filled_orbital": {"eV": 0.67, "percent_on_the_guest": 8}, "lowest_empty_orbital": {"eV": 2.55, "percent_on_the_guest": 1}}}}, "HSE06": {"moments_and_shares": "Hirshfeld's and Voronoi's, in our DFT code", "nearest_atoms_of_the_replaced_atom_Å": {"P": [2.52, 2.52, 2.52, 2.52]}, "by_charge": {"+3": {"nearest_atoms_Å": {"P": [3.04, 3.06, 3.06, 3.13, 3.63], "Al": [3.48, 3.52, 3.56, 3.63]}, "guest_off_its_site_Å": 0.94, "largest_move_of_a_host_atom_Å": 1.0, "the_cell's_moment_μB": 1, "moment_on_the_guest_μB": 0.04, "highest_filled_orbital": {"eV": -0.2, "percent_on_the_guest": 3}, "lowest_empty_orbital": {"eV": 0.96, "percent_on_the_guest": 4}}, "+1": {"nearest_atoms_Å": {"P": [2.85, 2.86, 2.88, 2.97], "Al": [3.55]}, "guest_off_its_site_Å": 0.59, "largest_move_of_a_host_atom_Å": 0.52, "the_cell's_moment_μB": 1, "moment_on_the_guest_μB": 0.06, "highest_filled_orbital": {"eV": -0.26, "percent_on_the_guest": 4}, "lowest_empty_orbital": {"eV": 1.1, "percent_on_the_guest": 7}}, "0": {"nearest_atoms_Å": {"P": [2.81, 2.81, 2.88, 2.9]}, "guest_off_its_site_Å": 0.57, "largest_move_of_a_host_atom_Å": 0.58, "the_cell's_moment_μB": 2, "moment_on_the_guest_μB": 0.12, "highest_filled_orbital": {"eV": 0.15, "percent_on_the_guest": 5}, "lowest_empty_orbital": {"eV": 1.23, "percent_on_the_guest": 7}}, "-1": {"nearest_atoms_Å": {"P": [2.75, 2.83, 2.84, 2.85]}, "guest_off_its_site_Å": 0.47, "largest_move_of_a_host_atom_Å": 0.7, "the_cell's_moment_μB": 1, "moment_on_the_guest_μB": 0.06, "highest_filled_orbital": {"eV": 0.43, "percent_on_the_guest": 5}, "lowest_empty_orbital": {"eV": 1.36, "percent_on_the_guest": 6}}, "-2": {"nearest_atoms_Å": {"P": [2.8, 2.8, 2.81, 2.81]}, "guest_off_its_site_Å": 0.07, "largest_move_of_a_host_atom_Å": 0.33, "the_cell's_moment_μB": 0, "highest_filled_orbital": {"eV": 0.59, "percent_on_the_guest": 6}, "lowest_empty_orbital": {"eV": 2.93, "percent_on_the_guest": 1}}}}, "DD-RSH-CAM": {"moments_and_shares": "Hirshfeld's and Voronoi's, in our DFT code", "nearest_atoms_of_the_replaced_atom_Å": {"P": [2.52, 2.52, 2.52, 2.52]}, "by_charge": {"+3": {"nearest_atoms_Å": {"P": [3.03, 3.05, 3.07, 3.13, 3.62], "Al": [3.47, 3.52, 3.55, 3.61]}, "guest_off_its_site_Å": 0.95, "largest_move_of_a_host_atom_Å": 0.99, "the_cell's_moment_μB": 1, "moment_on_the_guest_μB": 0.04, "highest_filled_orbital": {"eV": -0.21, "percent_on_the_guest": 3}, "lowest_empty_orbital": {"eV": 1.15, "percent_on_the_guest": 4}}, "+1": {"nearest_atoms_Å": {"P": [2.84, 2.86, 2.87, 2.96], "Al": [3.55]}, "guest_off_its_site_Å": 0.6, "largest_move_of_a_host_atom_Å": 0.51, "the_cell's_moment_μB": 1, "moment_on_the_guest_μB": 0.06, "highest_filled_orbital": {"eV": -0.26, "percent_on_the_guest": 4}, "lowest_empty_orbital": {"eV": 1.29, "percent_on_the_guest": 7}}, "0": {"nearest_atoms_Å": {"P": [2.8, 2.8, 2.87, 2.89]}, "guest_off_its_site_Å": 0.57, "largest_move_of_a_host_atom_Å": 0.57, "the_cell's_moment_μB": 2, "moment_on_the_guest_μB": 0.12, "highest_filled_orbital": {"eV": 0.15, "percent_on_the_guest": 5}, "lowest_empty_orbital": {"eV": 1.42, "percent_on_the_guest": 7}}, "-1": {"nearest_atoms_Å": {"P": [2.74, 2.83, 2.83, 2.84]}, "guest_off_its_site_Å": 0.47, "largest_move_of_a_host_atom_Å": 0.69, "the_cell's_moment_μB": 1, "moment_on_the_guest_μB": 0.06, "highest_filled_orbital": {"eV": 0.45, "percent_on_the_guest": 5}, "lowest_empty_orbital": {"eV": 1.57, "percent_on_the_guest": 6}}, "-2": {"nearest_atoms_Å": {"P": [2.79, 2.79, 2.8, 2.8]}, "guest_off_its_site_Å": 0.08, "largest_move_of_a_host_atom_Å": 0.32, "the_cell's_moment_μB": 0, "highest_filled_orbital": {"eV": 0.61, "percent_on_the_guest": 6}, "lowest_empty_orbital": {"eV": 3.09, "percent_on_the_guest": 1}}}}}, "structure": {"host": {"relaxed_in": "r²SCAN", "relaxed_by": "our DFT code", "cell": {"a": 5.579}, "sites": [["In", "1a", 0, 0, 0], ["Al", "3c", 0, 0.5, 0.5], ["P", "4e", 0.261, 0.261, 0.261]], "starting_structure": "an ordered model of a disordered alloy, made by putting other elements into a structure from the Materials Project or the Crystallography Open Database and relaxing it with the learned potential PET-OMat"}, "defect_in_r²SCAN": {"supercell_vectors_Å": [[-5.579, -5.579, 5.579], [-5.579, 5.579, 5.579], [-5.579, 0.0, -11.159]], "the_16_nearest_atoms_from_the_guest_by_charge_Å": {"+3": [["P", -0.73, -2.09, 2.06], ["P", -1.22, 1.74, -2.2], ["P", 2.43, 1.45, 1.31], ["P", 2.42, -1.38, -1.42], ["Al", -1.87, -0.4, -2.92], ["Al", -1.91, -0.09, 2.95], ["Al", -1.93, -2.98, 0.06], ["Al", -2.04, 2.93, -0.14], ["P", -3.05, 1.43, 1.44], ["P", -3.18, -1.54, -1.4], ["Al", 0.92, 2.78, 2.61], ["Al", 1.06, -2.78, -2.76], ["Al", 1.39, -2.75, 2.74], ["Al", 0.79, 2.91, -3.0], ["P", -0.44, 1.46, 4.07], ["P", -0.51, -4.06, -1.48]], "+1, not settled": [["P", 1.34, -2.09, -1.39], ["P", 1.33, 1.41, 2.11], ["P", -2.12, 1.39, -1.35], ["P", -1.77, -1.7, 1.73], ["Al", 2.49, -0.31, -2.52], ["Al", 2.48, 2.57, 0.35], ["Al", -0.37, 2.55, -2.5], ["Al", 2.45, -3.18, 0.4], ["P", 3.73, 1.14, -1.1], ["Al", 2.45, -0.36, 3.22], ["Al", -0.46, -3.18, -2.49], ["P", 1.07, 1.14, -3.75], ["Al", -3.26, -0.36, -2.48], ["Al", -0.43, 2.54, 3.21], ["P", 1.08, 3.81, -1.11], ["Al", -3.26, 2.53, 0.38]], "0": [["P", 1.74, 1.18, 1.86], ["P", -1.86, 1.16, -1.76], ["P", 1.4, -2.08, -1.44], ["P", -1.5, -2.04, 1.48], ["Al", 2.82, 2.27, 0.02], ["Al", -0.04, 2.27, -2.84], ["Al", -0.1, 2.27, 2.91], ["Al", -2.95, 2.26, 0.06], ["Al", 2.71, -0.65, -2.73], ["Al", -2.83, -0.65, 2.79], ["P", 1.38, 3.52, -1.4], ["Al", 2.79, -0.66, 2.9], ["P", -1.5, 3.53, 1.46], ["Al", -2.92, -0.66, -2.83], ["Al", 2.69, -3.37, -0.01], ["Al", -0.03, -3.38, -2.73]], "-1": [["P", -1.58, 1.55, -1.62], ["P", 1.8, 1.24, 1.79], ["P", -1.24, -1.84, 1.77], ["P", 1.77, -1.83, -1.27], ["Al", -2.62, 2.6, 0.25], ["Al", 0.29, 2.6, -2.64], ["Al", -2.62, -0.31, -2.65], ["Al", 0.3, 2.49, 3.02], ["Al", -2.51, -0.35, 3.01], ["Al", 3.05, 2.49, 0.29], ["Al", 3.05, -0.35, -2.52], ["Al", -2.51, -3.09, 0.29], ["Al", 0.32, -3.09, -2.54], ["Al", 3.04, -0.26, 3.02], ["Al", 3.04, -3.09, 0.2], ["Al", 0.23, -3.1, 3.03]], "-2": [["P", 1.63, 1.57, 1.64], ["P", -1.65, 1.56, -1.65], ["P", 1.57, -1.71, -1.6], ["P", -1.6, -1.7, 1.58], ["Al", 2.8, 2.74, 0.03], ["Al", 0.01, 2.74, 2.8], ["Al", -0.04, 2.74, -2.82], ["Al", -2.82, 2.74, -0.05], ["Al", 2.78, -0.13, -2.79], ["Al", -2.81, -0.13, 2.77], ["Al", 2.79, -0.04, 2.81], ["Al", -2.82, -0.04, -2.82], ["Al", 2.78, -2.9, -0.05], ["Al", -0.05, -2.9, 2.8], ["Al", -2.81, -2.9, 0.03], ["Al", 0.02, -2.9, -2.82]]}}}, "notes": {"on all the methods": ["Charges from +3 to −2 were calculated, in a supercell of 48 atoms whose images lie 9.7 Å apart. There, at one mean-value k-point, away from Γ, VASP relaxed 99 defect structures with PBEsol, and then, with r²SCAN, the best at each charge that the defect held. A relaxation stops, often at its first step in the second functional, once it is predicted to gain under 4 meV more in the first or 8 meV in the second (16 after its first step), and that gain is counted. One that runs out of steps may have up to 50 meV left. The size correction (after Kumagai and Oba) uses a static permittivity of 10.2. Of the structures in PBEsol, 56 began from random distortions, at charges of +3, +2, +1, 0, −1 and −2, and five of these came to no usable end. Where PBEsol left other forms near the best there, the lowest few were relaxed in r²SCAN too. Last, twelve in PBEsol began from the best structure of a nearby charge. That stage, with its finds carried to nearby charges, lowered the first supercell's own state by 0.06 eV at 0. Since the first supercell's size can decide between close structures, four more of them, at charges of +1, 0, −1 and −2, were relaxed in r²SCAN in a larger one too. No clearly lower state came of that.", "Only the nearest neighbours are listed, so longer bonds may be left out.", "Every value leaves out spin–orbit coupling, which in r²SCAN narrows the host's gap by 0.04 eV (2%).", "The host was relaxed with its symmetry kept. On a coarser k-mesh that both codes took, VASP's gap with the supercell's PAW files differs from our DFT code's in HSE06 by +0.001 eV (+0.1%), and in DD-RSH-CAM by +0.004 eV (+0.1%).", "DD-RSH-CAM's share of exact exchange comes from the electronic permittivity in r²SCAN, and wasn't made self-consistent. Fitted to the screening in the random-phase approximation on r²SCAN's bands, its inverse range is 1.23 Å⁻¹.", "The search can still miss a lower structure. In 91 settled defects of a random sample, twelve further random starting structures at each charge that they held lowered the least energy at some Fermi level by over 0.1 eV in 11, in r²SCAN's first supercell. The median of those falls was 0.4 eV (17% of the gap), and the largest 1.9 eV. Counting unstable charges too, 27 of 424 states fell by over 0.1 eV. This record's values include no such further random structures.", "At a charge of 0, the stage with random starts replaced the search's earlier state, for a gain of under 0.5 eV. That earlier state may not have gone on to any larger supercell or hybrid, where it could be the lower. ", "To scale any error here, 0.1 eV is 4.2% of this crystal's gap in HSE06. The tests and other runs of ours that the methods' notes cite mostly used earlier builds of the programs."], "on r²SCAN": ["Aligned by the mean electrostatic potential, HSE06's valence-band top lies 0.28 eV below r²SCAN's, and its conduction-band bottom 0.06 eV above r²SCAN's, whose gap is 2.06 eV with the supercell's settings. Unless it is said below, a deep level stays put while those edges move, so its depth changes by that edge's shift.", "With r²SCAN, VASP also relaxed the states that are stable or nearly so in a larger supercell, of 96 atoms whose images lie 13.7 Å apart, and corrected them likewise. That changed their energies by +0.03 eV at +3, −0.13 eV at +2, −0.04 eV at +1, +0.06 eV at 0, +0.02 eV at −1, +0.06 eV at −1 with the hole trapped and +0.09 eV at −2. The results include those changes, while the structures and the relaxation that follows a capture are the first cell's. Any other charge takes the change of the nearest one that was repeated without a trapped carrier. Counting from the valence-band top, the first cell alone gave (+3/+1) at 0.12 eV; (+1/0) at 0.56 eV; (0/−1) unsettled at 1.04 eV; (−1/−2) at 1.49 eV. A still larger cell might move (+1/0) by up to as much again, either way.", "The level (+3/+1) takes more than one electron at once, but there the charge +2 lies 0.06 eV higher, so near that a negative U isn't shown. The level (0/−1) isn't settled, since if the localised hole comes out too deep, it comes out too near the valence band. The crossing (0/−2) doesn't depend on that, and lies 1.28 eV above the valence-band top. At the level (−1/−2) the hole is localised on a single P (one with 3 Al and 1 K neighbours). Its energy is taken from the orbital that it empties, in the distorted cell with that orbital filled, since r²SCAN would spread it out, and moves with the valence-band top from r²SCAN to HSE06.", "At a charge of −2, it has 4 P at 2.81 Å, where In had 4 P at 2.52 Å. At a charge of 0, with two unpaired electrons and 60% of the atoms' spin on two P, it has 4 P at 2.80 to 2.93 Å, where In had 4 P at 2.52 Å, and lies 0.6 Å off the site. At a charge of +1, with one unpaired electron and 71% of the atoms' spin on three P, it has 4 P at 2.84 to 3.01 Å, where In had 4 P at 2.52 Å, and lies 0.6 Å off the site. At a charge of +3, with one unpaired electron and 70% of the atoms' spin on two P, it has 5 P at 3.03 to 3.66 Å and 4 Al at 3.49 to 3.57 Å, where In had 4 P at 2.52 Å, and lies 1.0 Å off the site, and 2 P atoms have moved 1.0 Å away from the defect's site, and two P have formed a bond of 2.30 Å. At a charge of −1 the defect has the localised hole. 53% of its orbital is on one P, with 10% on one K nearby. The P's 3 bonds to Al, of 2.31 Å, lengthen by 0.07 Å, and its bond to K, of 2.81 Å, shortens by 0.07 Å. The P moves 0.21 Å relative to those neighbours.", "These energies put the crystal 12 meV per atom above its competing phases of other formulas, which is within the functional's error, so it is taken as level with them, which narrows the chemical potentials' range or fixes them.", "At a charge of −1 the defect can capture an electron from the conduction-band bottom, which frees 0.88 eV. The atoms then move, by 3.7 amu^½ Å in mass-weighted distance, and give 0.21 eV to phonons, so the emission peaks at 0.67 eV. Of that relaxation, 0.04 eV is the correction for the cell's size, mostly for the ions' polarisation beyond it. The motion and its forces are only those within the cell. By the forces that set off that motion, the phonons' mean energy is 37 meV. That makes the band 0.21 eV wide at half its height in the cold, and 0.27 eV at 300 K. The two states' parabolas cross 0.52 eV up, which is the classical barrier to capture without light. Any error in HSE06's gap passes into these energies. Stiff modes rule the phonons' mean energy, and far softer ones the atoms' motion, so that Huang–Rhys factor can't be trusted. In our tests of an earlier version of this method in GaN, emission peaks were 0.15 to 0.9 eV too low, or 4 to 26% of its gap.", "The spin isn't settled, since in the first supercell, with three unpaired electrons the charge of +1 lies only about 0.03 eV higher than with one. That near the valence-band top, and at so high a charge, (+3/+1) may not lie in the gap at all, given the error of the correction for the cell's size. The search stops at a charge of +3, though the defect may have more electrons to lose. So a level may be missing, and the formation energy too high where the Fermi level is low. Runs beyond it were made, but some didn't settle or moved atoms too far out for this cell.", "These numbers aren't settled, and are only for information. Counted from the valence-band top, the runs put the level (0/−1) at 1.04 eV.", "The level (+3/+1) lies inside r²SCAN's own valence band, and would leave the gap if it moved with that edge to HSE06's. The charge −1 is stable by only 0.24 eV, which is within this method's error, so it may not be stable at all. HSE06 often makes so wide a gap too narrow, by a few tenths of an eV or, in the widest, by over 2 eV, so levels may lie further from one edge or both than is given, and one just inside the true gap may be missed. The edges' error also passes into the formation energies of charged states, and of those with a shallow or localised carrier.", "The chemical potentials rest on energies at 0 K in r²SCAN, by our DFT code, of the elements, the host and any competing phases, each relaxed within its symmetry and searched for lower magnetic states in small cells. Those phases were picked from lists of known and predicted crystals by earlier calculations and learned potentials' estimates, so one may have been missed. Unmeasured cells that seem to be only the host with a little of the guest weren't counted.", "The potentials depend on a compound of which our lists have no measured structure. If it isn't really so stable, the defect would usually cost less."], "on HSE06": ["Our DFT code then relaxed the perfect cell and eight of the defect's structures in HSE06, on the same lattice. The perfect cell's atoms moved by up to 0.01 Å, which gained 0.00 eV, and the defect's structures were given the same moves beforehand. The valence-band top and the gap of 2.40 eV are HSE06's by our DFT code for the crystal's own cell, whose atoms were relaxed likewise, but on a k-mesh and with its symmetry kept. That hardly changed the gap.", "At each structure's end our DFT code searched for a lower electronic state, with the net spin free. The atoms were held in that search, so it can miss a state that is lower only once they have moved. At a charge of +2 it found a state 0.07 eV lower, with a net moment of 0.0 μB, which isn't counted, since the host's atoms take moments in it.", "With r²SCAN, VASP also relaxed the states that are stable or nearly so in a larger supercell, of 96 atoms whose images lie 13.7 Å apart, and corrected them likewise. That changed their energies by +0.03 eV at +3, −0.13 eV at +2, −0.04 eV at +1, +0.06 eV at 0, +0.06 eV at −1 and +0.09 eV at −2. HSE06 wasn't run in that cell, and its energies at those charges are given the same changes. A still larger cell might move a level by up to as much again, either way. Any other charge takes the change of the nearest one that was repeated without a trapped carrier. Where its own hole is spread and not trapped, that state takes the change of the one without it.", "As the Fermi level rises through the gap, the defect's charge goes from +3 to +1, then 0, then −1, then −2. (+3/+1) lies 0.21 eV above the valence-band top and 2.19 eV below the conduction-band bottom. It takes more than one electron at once (negative U), and there the charge +2 lies 0.29 eV higher. (+1/0) lies 0.57 eV above the valence-band top and 1.83 eV below the conduction-band bottom. (0/−1) lies 0.99 eV above the valence-band top and 1.42 eV below the conduction-band bottom. (−1/−2) lies 1.39 eV above the valence-band top and 1.01 eV below the conduction-band bottom.", "Counting from the valence-band top, the study from r²SCAN's energies, in the same gap, has (+3/+1) at 0.09 eV; (+1/0) at 0.67 eV; (0/−1) unsettled at 1.04 eV; (−1/−2) at 1.52 eV. That study's energy at a charge of −1 isn't plain r²SCAN's, whose self-interaction tends to spread a carrier. The trapped hole's energy is taken from its orbital, as calculated in the same structure without that carrier.", "At a charge of −2, it has 4 P at 2.80 Å, where In had 4 P at 2.52 Å. At a charge of −1, with one unpaired electron and 56% of the atoms' spin on one P, it has 4 P at 2.75 to 2.85 Å, where In had 4 P at 2.52 Å, and lies 0.5 Å off the site, and one P atom has moved 0.7 Å away from the defect's site. At a charge of 0, with two unpaired electrons and 58% of the atoms' spin on two P, it has 4 P at 2.81 to 2.90 Å, where In had 4 P at 2.52 Å, and lies 0.6 Å off the site. At a charge of +1, with one unpaired electron and 69% of the atoms' spin on three P, it has 4 P at 2.85 to 2.97 Å, where In had 4 P at 2.52 Å, and lies 0.6 Å off the site. At a charge of +3, with one unpaired electron and 56% of the atoms' spin on one P, it has 5 P at 3.04 to 3.63 Å and 4 Al at 3.48 to 3.63 Å, where In had 4 P at 2.52 Å, and lies 0.9 Å off the site, and 2 P atoms have moved 1.0 Å away from the defect's site, and two P have formed a bond of 2.27 Å.", "The defect's own relaxation in HSE06 gained 0.07 eV at +3, 0.01 eV at +2, 0.01 eV at +1, 0.01 eV at 0, 0.01 eV at −1 and 0.01 eV at −2. With self-interaction taken out, the study in r²SCAN traps a hole 1.52 eV from the valence-band top, at a charge of −1. Methods can differ by half an eV or more on such a carrier, even on one structure.", "At a charge of −1 the defect can capture an electron from the conduction-band bottom, which frees 1.01 eV. The atoms then move, by 4.0 amu^½ Å in mass-weighted distance, and give 0.22 eV to phonons, so the emission peaks at 0.79 eV. By the forces that set off that motion, the phonons' mean energy is 38 meV. That makes the band 0.22 eV wide at half its height in the cold, and 0.27 eV at 300 K. The two states' parabolas cross 0.70 eV up, which is the classical barrier to capture without light. Any error in HSE06's gap passes into these energies. Stiff modes rule the phonons' mean energy, and far softer ones the atoms' motion, so that Huang–Rhys factor can't be trusted. This hybrid's light, as it's calculated here, wasn't checked against measurement.", "That near the valence-band top, and at so high a charge, (+3/+1) may not lie in the gap at all, given the error of the correction for the cell's size. The search stops at a charge of +3, though the defect may have more electrons to lose. So a level may be missing where the Fermi level is low. Runs beyond it were made, but some didn't settle or moved atoms too far out for this cell.", "HSE06 often makes so wide a gap too narrow, by a few tenths of an eV or, in the widest, by over 2 eV, so levels may lie further from one edge or both than is given, and one just inside the true gap may be missed.", "The search can miss holes that are trapped on separate anions, and the hybrid was given a further start for them only where its notes say so, on one choice of atoms. So a state with several holes may lie lower than any here, by some tenths of an eV or more, which would move or add levels on the valence band's side."], "on DD-RSH-CAM": ["Our DFT code then relaxed the perfect cell and eight of the defect's structures in DD-RSH-CAM, on the same lattice. The perfect cell's atoms hardly moved. The valence-band top and the gap of 2.55 eV are DD-RSH-CAM's by our DFT code for the crystal's own cell, whose atoms were relaxed likewise, but on a k-mesh and with its symmetry kept. That hardly changed the gap. DD-RSH-CAM's share of exact exchange falls from 100% at short range to 13% at long range, which is the inverse of the crystal's electronic permittivity, and is half way between at 0.4 Å.", "At each structure's end our DFT code searched for a lower electronic state, with the net spin free. The atoms were held in that search, so it can miss a state that is lower only once they have moved. At a charge of +2 it found a state 0.07 eV lower, with a net moment of 0.0 μB, which isn't counted, since the host's atoms take moments in it.", "With r²SCAN, VASP also relaxed the states that are stable or nearly so in a larger supercell, of 96 atoms whose images lie 13.7 Å apart, and corrected them likewise. That changed their energies by +0.03 eV at +3, −0.13 eV at +2, −0.04 eV at +1, +0.06 eV at 0, +0.06 eV at −1 and +0.09 eV at −2. DD-RSH-CAM wasn't run in that cell, and its energies at those charges are given the same changes. A still larger cell might move a level by up to as much again, either way. Any other charge takes the change of the nearest one that was repeated without a trapped carrier. Where its own hole is spread and not trapped, that state takes the change of the one without it.", "As the Fermi level rises through the gap, the defect's charge goes from +3 to +1, then 0, then −1, then −2. (+3/+1) lies 0.31 eV above the valence-band top and 2.24 eV below the conduction-band bottom. It takes more than one electron at once (negative U), and there the charge +2 lies 0.28 eV higher. (+1/0) lies 0.68 eV above the valence-band top and 1.87 eV below the conduction-band bottom. (0/−1) lies 1.10 eV above the valence-band top and 1.44 eV below the conduction-band bottom. (−1/−2) lies 1.52 eV above the valence-band top and 1.03 eV below the conduction-band bottom.", "Counting from the valence-band top, the study from r²SCAN's energies, in HSE06's gap of 2.4 eV, has (+3/+1) at 0.09 eV; (+1/0) at 0.67 eV; (0/−1) unsettled at 1.04 eV; (−1/−2) at 1.52 eV. That puts (+3/+1) 2.32 eV, (+1/0) 1.74 eV and (−1/−2) 0.88 eV below HSE06's conduction-band bottom. That study's energy at a charge of −1 isn't plain r²SCAN's, whose self-interaction tends to spread a carrier. The trapped hole's energy is taken from its orbital, as calculated in the same structure without that carrier.", "At a charge of −2, it has 4 P at 2.80 Å, where In had 4 P at 2.52 Å. At a charge of −1, with one unpaired electron and 56% of the atoms' spin on one P, it has 4 P at 2.74 to 2.84 Å, where In had 4 P at 2.52 Å, and lies 0.5 Å off the site. At a charge of 0, with two unpaired electrons and 58% of the atoms' spin on two P, it has 4 P at 2.80 to 2.89 Å, where In had 4 P at 2.52 Å, and lies 0.6 Å off the site. At a charge of +1, with one unpaired electron and 69% of the atoms' spin on three P, it has 4 P at 2.84 to 2.96 Å, where In had 4 P at 2.52 Å, and lies 0.6 Å off the site. At a charge of +3, with one unpaired electron and 55% of the atoms' spin on one P, it has 5 P at 3.03 to 3.62 Å and 4 Al at 3.47 to 3.61 Å, where In had 4 P at 2.52 Å, and lies 1.0 Å off the site, and 2 P atoms have moved 1.0 Å away from the defect's site, and two P have formed a bond of 2.28 Å.", "The defect's own relaxation in DD-RSH-CAM gained 0.05 eV at +3, 0.00 eV at +2, 0.01 eV at +1, 0.01 eV at 0, 0.01 eV at −1 and 0.01 eV at −2. With self-interaction taken out, the study in r²SCAN traps a hole 1.52 eV from the valence-band top, at a charge of −1. Methods can differ by half an eV or more on such a carrier, even on one structure.", "At a charge of 0 the defect can capture an electron from the conduction-band bottom, which frees 1.44 eV. The atoms then move, by 4.3 amu^½ Å in mass-weighted distance, and give 0.24 eV to phonons, so the emission peaks at 1.21 eV. Of that relaxation, 0.03 eV is the correction for the cell's size, mostly for the ions' polarisation beyond it. The motion and its forces are only those within the cell. By the forces that set off that motion, the phonons' mean energy is 26 meV, and so the Huang–Rhys factor is 9.0. That makes the band 0.19 eV wide at half its height in the cold, and 0.27 eV at 300 K. The two states' parabolas cross 1.5 eV up, which is the classical barrier to capture without light. Any error in DD-RSH-CAM's gap passes into these energies. Stiff modes rule the phonons' mean energy, so the Huang–Rhys factor is a lower bound. This hybrid's light, as it's calculated here, wasn't checked against measurement.", "The search stops at a charge of +3, though the defect may have more electrons to lose. So a level may be missing where the Fermi level is low. Runs beyond it were made, but some didn't settle or moved atoms too far out for this cell.", "The search can miss holes that are trapped on separate anions, and the hybrid was given a further start for them only where its notes say so, on one choice of atoms. So a state with several holes may lie lower than any here, by some tenths of an eV or more, which would move or add levels on the valence band's side."]}, "run_times": ["HSE06 single point, with a search for lower states, in our DFT code, 2 runs (48 atoms): 54 to 94 s each on 8 vCPUs (AMD EPYC, Intel Xeon).", "HSE06 relaxation, with a search for lower states, in our DFT code, 9 runs (48 atoms): 34 to 250 s each on 8 vCPUs (AMD EPYC, Intel Xeon).", "HSE06 band edges of the host in our DFT code, 2 runs (8 atoms): 5 to 9 s each on 16 vCPUs (AMD EPYC).", "HSE06 relaxation of the host's own cell in our DFT code (8 atoms): 13 s on 8 vCPUs (AMD EPYC).", "DD-RSH-CAM single point, with a search for lower states, in our DFT code, 2 runs (48 atoms): 67 to 529 s each on 8 vCPUs (AMD EPYC, Intel Xeon).", "DD-RSH-CAM relaxation, with a search for lower states, in our DFT code, 10 runs (48 atoms): 33 to 443 s each on 8 vCPUs (AMD EPYC, Intel Xeon).", "DD-RSH-CAM band edges of the host in our DFT code, 2 runs (8 atoms): 6 to 10 s each on 16 vCPUs (AMD EPYC).", "DD-RSH-CAM relaxation of the host's own cell in our DFT code (8 atoms): 36 s on 8 vCPUs (Intel Xeon).", "HSE06 single point of a reference in our DFT code, 2 runs (1 atoms): 9 to 15 s each on 8 vCPUs (AMD EPYC).", "r²SCAN single point, with a search for lower states, in our DFT code, 6 runs (48 atoms): 22 to 112 s each on 8 vCPUs (AMD EPYC, Intel Xeon).", "r²SCAN single point of a reference in our DFT code, 2 runs (1 atoms): 4 to 6 s each on 8 vCPUs (AMD EPYC)."]}